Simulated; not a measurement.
{"formula": "Yb3Ir3Ga8", "space_group": "Immm", "property": "relaxed structure and formation energy", "method": {"name": "r²SCAN", "program": "dft", "known_error": "On alloys and other crystals with few anions or none in our tests, it missed measured formation enthalpies by 0.05 eV per atom and volumes by 1.5% on average. Its competing phases and elements may have used any of our builds. Put on one zero, their energies agreed within 0.13 meV per atom in nine of ten, but about one magnetic run in fifty ended in another state."}, "notes": ["A learned potential took the relaxation's first steps, and DFT finished it. No distortion of lower symmetry was looked for, except any that an order of spins or orbitals brings, so the crystal may be unstable against one.", "The values with spin–orbit coupling rest on a further run, with no atom moved and the spins started along c. All the others leave it out.", "The hull is built from a list of measured and predicted phases of these elements, in the same method. Most of those were relaxed by a learned potential and then loosely by DFT, which in a few left the potential's cell as it was.", "In our tests the cohesive energies of 22 transition metals missed by 0.4 eV per atom on average, and a compound carries its elements' errors in proportion.", "The states at the Fermi level are averaged over about 0.1 eV.", "A label such as Yb1 counts that element's sites, in the structure's order.", "The formation energy is relative to fcc Yb, fcc Ir and α-Ga.", "Our list of phases has no other structure of this formula, so none was compared.", "r²SCAN binds trivalent Yb too weakly, by about 0.6 eV for each Yb atom beyond its usual error, and divalent YbCl₂ by 0.4, in our tests against measurement. It also puts Yb's filled 4f levels too high, which narrows the gap of a compound of divalent Yb or closes it."], "caution": "Some of these results are doubtful; see the notes after them.", "values": {"formation_energy_eV_per_atom": -0.649, "energy_above_hull_meV_per_atom": 77, "cohesive_energy_eV_per_atom": 4.23, "band_gap_eV": 0.0, "states_at_fermi_level_per_eV_per_atom": 0.89, "unenhanced_sommerfeld_coefficient_mJ_per_K2_per_mol_of_atoms": 2.11, "density_g_per_cm3": 11.0, "volume_Å3_per_atom": 17.83, "magnetic_order": "ferrimagnetic", "kind_of_order_is_decided_in_this_method": false, "net_moment_μB_per_formula_unit": 0.53, "formation_energy_with_spin_orbit_eV_per_atom": -0.655, "band_gap_with_spin_orbit_eV": 0.0, "states_at_fermi_level_with_spin_orbit_per_eV_per_atom": 1.44, "dimensions_of_bonding": 3, "is_polar": false, "nearest_neighbours_Å": {"Ir–Ga": 2.52, "Yb–Ir": 2.99, "Yb–Ga": 3.0}, "neighbours": {"Yb1": "12 Ga (4 at 3.15 and 8 at 3.23 Å) and 4 Ir at 3.39 Å", "Yb2": "4 Ir (2 at 2.99 and 2 at 3.04 Å) and 10 Ga (4 at 3.00, 4 at 3.13 and 2 at 3.55 Å)", "Ir1": "4 Ga at 2.56 Å, 4 Yb at 2.99 Å and 4 Ir at 3.00 Å [distorted cuboctahedron]", "Ir2": "6 Ga (2 at 2.52 and 4 at 2.58 Å), 2 Ir at 3.00 Å and 4 Yb (2 at 3.04 and 2 at 3.39 Å)", "Ga1": "3 Ir (1 at 2.56 and 2 at 2.58 Å), 4 Ga (2 at 2.62, 1 at 2.69 and 1 at 3.03 Å) and 3 Yb (2 at 3.00 and 1 at 3.15 Å)", "Ga2": "1 Ir at 2.52 Å, 4 Ga (1 at 2.57, 2 at 2.62 and 1 at 2.69 Å) and 5 Yb (2 at 3.13, 2 at 3.23 and 1 at 3.55 Å)"}, "lowest_mixture_of_other_formulas": [{"formula": "Yb2Ir3Ga9", "space_group": "Cmcm", "share_of_atoms": 0.625, "formation_energy_eV_per_atom": -0.678, "structure_is_by_analogy": true}, {"formula": "Yb2IrGa3", "space_group": "P6_3/mmc", "share_of_atoms": 0.214, "formation_energy_eV_per_atom": -0.784, "structure_is_by_analogy": true}, {"formula": "Yb6Ir5Ga7", "space_group": "P6_3/mcm", "share_of_atoms": 0.161, "formation_energy_eV_per_atom": -0.835, "structure_is_from": "OQMD"}], "energy_above_that_mixture_meV_per_atom": 77}, "structure": {"cell": {"a": 4.167, "b": 9.667, "c": 12.393}, "sites": [["Yb", "2a", 0, 0, 0], ["Yb", "4i", 0, 0, 0.3271], ["Ir", "2d", 0.5, 0, 0.5], ["Ir", "4h", 0, 0.2237, 0.5], ["Ga", "8l", 0, 0.2859, 0.1221], ["Ga", "8l", 0, 0.3673, 0.3299]], "relaxed_in": "r²SCAN", "before_relaxation": {"source": "a calculated one from the Materials Project", "space_group": "Immm", "cell": {"a": 4.24, "b": 9.721, "c": 12.596}, "sites": [["Yb", "2a", 0, 0, 0], ["Yb", "4i", 0, 0, 0.3262], ["Ir", "2d", 0.5, 0, 0.5], ["Ir", "4h", 0, 0.2217, 0.5], ["Ga", "8l", 0, 0.289, 0.122], ["Ga", "8l", 0, 0.3647, 0.3311]]}}, "notes_on_the_results": {"notes": ["The relaxed crystal is itself among the listed phases, one from the Materials Project, and the Materials Project or the COD lists a sample in its space group.", "The magnetic order is undecided, since the lowest states are too close to rank with confidence. DFT often gives a metal weak moments that the real one lacks, so this one's may not be real.", "Spin–orbit coupling's change in the states at the Fermi level is so large that it may come from a sharp peak in the density of states, and is then unreliable.", "Spin–orbit coupling takes its largest spin moment from 0.30 to 0.15 μB."]}, "run_times": {"relaxation_and_ground_state": ["r²SCAN single point, 4 runs (14 atoms): from 17 s (135 k-points, light settings) to 2.3 min (135 k-points, spin-polarised, light settings) on 4 vCPUs (AMD EPYC), summing to 3.6 min.", "r²SCAN single point, 14 runs: from 11 s (14 atoms, 144 k-points, spin-polarised, light settings) to 96 s (28 atoms, 192 k-points, spin-polarised) on 16 vCPUs (AMD EPYC), summing to 9.5 min.", "r²SCAN relaxation, 5 runs (spin-polarised): from 30 s (14 atoms, 135 k-points, 6 steps) to 2.3 min (28 atoms, 192 k-points, 4 steps) on 16 vCPUs, summing to 5.9 min.", "r²SCAN single point with band energies (14 atoms, 384 k-points, bands at 166 k-points, spin-polarised): 50 s on 16 vCPUs (AMD EPYC).", "r²SCAN single point with density of states (14 atoms, 81 k-points, 648-point k-mesh for the density of states, spin-polarised): 16 s on 16 vCPUs (AMD EPYC).", "r²SCAN+SOC single point with density of states (14 atoms, 81 k-points, 648-point k-mesh for the density of states): 73 s on 16 vCPUs (AMD EPYC).", "Together these used 5.0 vCPU-hours."]}}